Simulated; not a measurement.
{"formula": "La4CrOSe6", "space_group": "Pmn2_1", "property": "relaxed structure and formation energy", "method": {"name": "r²SCAN", "program": "dft", "known_error": "On compounds other than oxides and halides in our tests, it missed measured formation enthalpies by 0.06 eV per atom and volumes by 1.6% on average. Its competing phases and elements may have used any of our builds. Put on one zero, their energies agreed within 0.13 meV per atom in nine of ten, but about one magnetic run in fifty ended in another state."}, "notes": ["A learned potential took the relaxation's first steps, and DFT finished it. No distortion of lower symmetry was looked for, except any that an order of spins or orbitals brings, so the crystal may be unstable against one.", "The hull is built from a list of measured and predicted phases of these elements, in the same method. Most of those were relaxed by a learned potential and then loosely by DFT, which in a few left the potential's cell as it was.", "In our tests the cohesive energies of 22 transition metals missed by 0.4 eV per atom on average, and a compound carries its elements' errors in proportion.", "A label such as La1 counts that element's sites, in the structure's order.", "Our list of phases has no other structure of this formula, so none was compared.", "r²SCAN can choose the wrong magnetic order, or give one to a crystal that really has none.", "r²SCAN puts the magnetic metals Cr, Fe and Co too low in energy beside many of their compounds, so this crystal's energy above the hull may be too high."], "caution": "Some of these results are doubtful; see the notes after them.", "structure": {"cell": {"a": 9.788, "b": 16.989, "c": 7.098}, "sites": [["La", "2a", 0, 0.0502, 0], ["La", "2a", 0, 0.4495, 0.4634], ["La", "2a", 0, 0.5866, 0.9187], ["La", "2a", 0, 0.921, 0.4522], ["La", "4b", 0.1994, 0.8485, 0.9951], ["La", "4b", 0.2033, 0.6485, 0.4712], ["Cr", "2a", 0, 0.2472, 0.1423], ["Cr", "2a", 0, 0.2482, 0.6432], ["O", "2a", 0, 0.5837, 0.5856], ["O", "2a", 0, 0.9167, 0.115], ["Se", "2a", 0, 0.1253, 0.4111], ["Se", "2a", 0, 0.3727, 0.8497], ["Se", "2a", 0, 0.7198, 0.1937], ["Se", "2a", 0, 0.7809, 0.7022], ["Se", "4b", 0.1815, 0.3101, 0.3654], ["Se", "4b", 0.1825, 0.1893, 0.8953], ["Se", "4b", 0.2037, 0.5147, 0.1763], ["Se", "4b", 0.2086, 0.985, 0.7184]], "relaxed_in": "r²SCAN", "before_relaxation": {"source": "a guess, made by putting other elements into a known structure and scaling its cell", "space_group": "P6_3mc", "cell": {"a": 9.741, "c": 7.052}, "sites": [["La", "2b", "1/3", "2/3", 0], ["La", "6c", 0.1991, 0.8009, 0.4523], ["Cr", "2a", 0, 0, 0.2863], ["O", "2b", "1/3", "2/3", 0.3386], ["Se", "6c", 0.1233, 0.8767, 0.0531], ["Se", "6c", 0.4714, 0.5286, 0.7373]]}}, "values": {"formation_energy_eV_per_atom": -2.281, "energy_above_hull_meV_per_atom": 25, "cohesive_energy_eV_per_atom": 5.38, "band_gap_eV": 0.4, "gap_is_direct": false, "least_direct_gap_eV": 0.51, "density_g_per_cm3": 6.18, "volume_Å3_per_atom": 24.59, "magnetic_order": "antiferromagnetic", "kind_of_order_is_decided_in_this_method": true, "net_moment_μB_per_formula_unit": 0.0, "dimensions_of_bonding": 3, "is_polar": true, "nearest_neighbours_Å": {"La–O": 2.36, "Cr–Se": 2.57, "La–Se": 2.97}, "neighbours": {"La1 and La5": "1 O at 2.41 to 2.42 Å, 7 Se at 3.04 to 3.37 Å and 1 Cr at 3.50 to 3.53 Å", "La2 and La6": "1 O at 2.42 to 2.44 Å and 7 Se at 3.02 to 3.42 Å", "La3": "1 O at 2.36 Å and 7 Se (3 at 2.97 to 2.99 and 4 at 3.60 to 3.67 Å) [2 more Se at 3.79 Å]", "La4": "1 O at 2.39 Å and 8 Se (3 at 2.97 to 2.99 and 5 at 3.48 to 3.67 Å) [1 more Se at 3.88 Å]", "Cr1": "6 Se at 2.61 to 2.98 Å and 1 La at 3.50 Å [CrSe₆ octahedron, uneven bonds, angles 79 to 100°]", "Cr2": "6 Se at 2.57 to 2.86 Å, 2 La at 3.53 Å and 2 Cr at 3.54 and 3.56 Å [CrSe₆ octahedron, uneven bonds, angles 77 to 100°]", "O1 and O2": "4 La at 2.36 to 2.44 Å", "Se1": "2 Cr at 2.66 and 2.82 Å and 4 La (2 at 3.04, 1 at 3.18 and 1 at 3.48 Å)", "Se2": "2 Cr at 2.57 and 2.98 Å and 4 La (1 at 3.04, 2 at 3.05 and 1 at 3.67 Å)", "Se3 and Se7": "5 La at 2.97 to 3.33 Å", "Se4": "6 La at 2.97 to 3.64 Å", "Se5 and Se6": "2 Cr at 2.61 to 2.86 Å and 4 La (3 at 3.02 to 3.13 and 1 at 3.60 to 3.65 Å)", "Se8": "6 La at 2.99 to 3.67 Å"}, "shortest_distances_of_other_pairs_Å": {"La–La": 3.89}, "lowest_mixture_of_other_formulas": [{"formula": "La2Se3", "space_group": "Pnma", "share_of_atoms": 0.556, "formation_energy_eV_per_atom": -2.348, "structure_is_by_analogy": true}, {"formula": "LaCrOSe2", "space_group": "Pnma", "share_of_atoms": 0.278, "formation_energy_eV_per_atom": -2.167, "structure_is_from": "the Materials Project"}, {"formula": "La2OSe2", "space_group": "P2_1/c", "share_of_atoms": 0.139, "formation_energy_eV_per_atom": -2.876, "structure_is_from": "the Materials Project"}, {"formula": "Cr", "share_of_atoms": 0.028}], "energy_above_that_mixture_meV_per_atom": 25}, "notes_on_the_results": {"notes": ["The crystal's relaxation began in space group P6_3mc with 24 atoms in the primitive cell, and didn't keep that symmetry.", "Through its 1 O and 7 to 8 Se, each La shares faces with 2 to 7 La and 0 to 1 Cr, edges with 5 to 8 La and 0 to 1 Cr, and corners with 1 to 6 La and 1 to 6 Cr. Through its 6 Se, each Cr shares faces with 3 La and 2 Cr, edges with 3 La, and corners with 9 La.", "The formation energy is relative to double hcp La, antiferromagnetic bcc Cr, O₂ molecules and trigonal Se.", "Against the structure on which the magnetic orders were first compared, the lowest one's relaxation shifts atoms by up to 0.22 Å.", "The band gap is indirect, from the zone-boundary point k = (0, 0.5, 0.5) to a point near k = (0.31, 0.5, 0). The least direct gap lies at the zone-boundary point k = (0.5, 0.5, 0). Here k is in the reciprocal axes of the conventional cell.", "Without a U, the gap in r²SCAN of a compound with moments on an open d shell can be several times too narrow."]}, "run_times": {"relaxation_and_ground_state": ["The learned potential PET-OMat, first guess at the structure, which DFT may not use (24 atoms): 10 s on 4 vCPUs (Intel Xeon).", "r²SCAN single point, 2 runs (24 atoms, 36 k-points, spin-polarised): 43 s (light settings) and 66 s on 4 vCPUs (AMD EPYC).", "r²SCAN single point, 19 runs (spin-polarised): from 24 s (24 atoms, 80 k-points, light settings) to 2.4 min (48 atoms, 36 k-points) on 16 vCPUs (AMD EPYC), summing to 20 min.", "r²SCAN relaxation, 3 runs (spin-polarised): from 92 s (24 atoms, 96 k-points, 6 steps) to 6.0 min (48 atoms, 36 k-points, 7 steps) on 16 vCPUs (AMD EPYC), summing to 13 min.", "r²SCAN single point with band energies, 2 runs (48 atoms, 36 k-points, spin-polarised): 4.4 min (bands at 28 k-points) and 7.2 min (bands at 52 k-points) on 16 vCPUs (AMD EPYC).", "Together these used 12 vCPU-hours."]}}